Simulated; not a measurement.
{"formula": "NiPt8Au2", "space_group": "C2/m", "property": "electric field gradients and quadrupole couplings", "method": {"name": "r²SCAN", "program": "our DFT code", "known_error": "These runs use our DFT code's usual PAW data, as the ground state did."}, "notes": ["The gradients are for atoms at rest. Vzz is the tensor's principal value of largest size. A coupling is the size of eQVzz/h, for the isotope's tabulated quadrupole moment Q (Stone, IAEA, INDC(NDS)-0833, 2021). A site's number counts its element's sites in the structure's order.", "Spin–orbit coupling is left out, which can move the gradients at and beside Pt and Au. In our tests it moved some heavy elements' by next to nothing, and Bi's in Bi₂Se₃ by over half.", "At Ni, Pt1, Pt2, Pt3 and Pt4, a coarser mesh of k-points may change the gradient by up to a quarter, or by 0.04 × 10²¹ V/m² where it is small.", "The gradients are those of the magnetic state, whose order, uneven filling of the orbitals or slight distortion can give a site a gradient or an asymmetry that the structure's symmetry forbids. Where it makes a site's atoms differ, the largest is given. An NQR line leaves out the hyperfine field of that order, which would split it.", "The remaining notes are on the crystal's structure and ground state.", "r²SCAN can give a metal moments that are too large, or that the real one lacks, and can choose the wrong order."], "caution": "Some of these results are doubtful; see the notes after them.", "values": {"sites": {"Ni": {"Vzz_1e21_V_per_m2": 3.06, "asymmetry": 0.86, "isotope": "61Ni", "quadrupole_coupling_size_MHz": 12.0, "highest_NQR_line_MHz": 6.69}, "Pt1": {"Vzz_1e21_V_per_m2": -1.97, "asymmetry": 0.42}, "Pt2": {"Vzz_1e21_V_per_m2": -1.17, "asymmetry": 0.43}, "Pt3": {"Vzz_1e21_V_per_m2": -0.95, "asymmetry": 0.72}, "Pt4": {"Vzz_1e21_V_per_m2": -1.5, "asymmetry": 0.69}, "Au": {"Vzz_1e21_V_per_m2": -2.39, "asymmetry": 0.71, "Vzz_axis": "at 20° to its shortest bond (to Pt)", "isotope": "197Au", "quadrupole_coupling_size_MHz": 31.6, "highest_NQR_line_MHz": 17.1}}}, "structure": {"cell": {"a": 14.354, "b": 3.905, "c": 6.262, "beta": 105.35}, "sites": [["Ni", "2a", 0, 0, 0], ["Pt", "4i", 0.0858, 0, 0.4332], ["Pt", "4i", 0.1787, 0, 0.9114], ["Pt", "4i", 0.3722, 0, 0.8334], ["Pt", "4i", 0.4543, 0, 0.2752], ["Au", "4i", 0.2743, 0, 0.3644]], "relaxed_in": "r²SCAN", "starting_structure": "a calculated one from the Alexandria database"}, "ground_state": {"method": "r²SCAN", "program": "our DFT code", "energy_above_hull_meV_per_atom": 40, "magnetic_order": "ferromagnetic"}, "notes_on_the_results": {"notes": ["By Löwdin's projections in our DFT code, Au's d orbitals hold 9.68 electrons, and dxy + dx²−y² − (dxz + dyz)/2 − dz² is +0.01, with z along the axis of Vzz. These counts move charge from anions to cations, so they compare only between sites with like neighbours, and to about 0.03 electron. A positive imbalance makes Vzz more positive, but uneven p orbitals, which aren't counted, often outweigh it.", "The gradient at Pt1, Pt2, Pt3 and Pt4 is what is left of large parts that cancel.", "The gradient at Au is less sure than the known error says. Those of linear gold(I) were 11 to 38% too small, and those of square-planar gold(III) up to 1.9 mm/s off, most of all where the measured one is near zero.", "The gradient at Ni is less sure than the known error says. In our repeats of gradients over 0.3 × 10²¹ V/m² that passed our other checks, our DFT code's and VASP's sizes differed by over a quarter at 17 of 48 sites of Ni, against 4% of the sites of most other elements.", "We haven't compared a gradient at Pt1, Pt2, Pt3 and Pt4 with measurement, so the known error doesn't cover it.", "Where the asymmetry is near 1, Vzz's sign and axis say little."]}, "run_times": {"this_property": ["Our DFT code, r²SCAN single point with electric field gradients (11 atoms, 1,250 k-points, spin-polarised): 2.6 min on 16 vCPUs (Intel Xeon).", "Our DFT code, r²SCAN single point with electric field gradients on a coarser k-mesh as a check (11 atoms, 600 k-points, spin-polarised): 82 s on 16 vCPUs (Intel Xeon).", "Our DFT code, r²SCAN single point (11 atoms, 640 k-points, spin-polarised): 1.9 min on 16 vCPUs (AMD EPYC).", "Together these used 95 vCPU-minutes."]}}